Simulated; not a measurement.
{"formula": "Li2BeF4", "space_group": "R-3", "property": "relaxed structure and ground state", "method": {"name": "PBE", "program": "VASP 6.6.1", "in_general": "The crystal is relaxed with density functional theory in VASP, a plane-wave PAW code, using PBE, a GGA functional, with spin. DFT starts from a learned potential's guess (PET-MAD or PET-OMat) where that lies near the starting structure, and from the starting structure too where the guess goes far. A few collinear magnetic orders are tried wherever a moment survives, and the relaxation keeps the starting symmetry unless such an order lowers it. All this is at 0 K, for perfectly ordered crystals, without zero-point energy, spin–orbit coupling, a Hubbard U or long-range dispersion forces. VASP gives the energies, forces and stresses, and our own optimiser moves the atoms and the cell, with the stress corrected for the finite cutoff."}, "structure": {"cell": {"a": 13.496, "c": 9.014}, "sites": [["Li", "18f", 0.0143, 0.2069, 0.0848], ["Li", "18f", 0.02, 0.2139, 0.4183], ["Be", "18f", 0.014, 0.2105, 0.7504], ["F", "18f", 0.0048, 0.3221, 0.7505], ["F", "18f", 0.0741, 0.2036, 0.8961], ["F", "18f", 0.0803, 0.2077, 0.6073], ["F", "18f", 0.1042, 0.2154, 0.2513]], "relaxed_in": "PBE", "starting_structure": "a measured one from the Crystallography Open Database", "before_relaxation": {"space_group": "R-3", "cell": {"a": 13.29, "c": 8.91}, "sites": [["Li", "18f", 0.0163, 0.2073, 0.0849], ["Li", "18f", 0.0215, 0.2154, 0.4184], ["Be", "18f", 0.0155, 0.2117, 0.7507], ["F", "18f", 0.0059, 0.3232, 0.7514], ["F", "18f", 0.075, 0.2035, 0.8959], ["F", "18f", 0.0818, 0.2092, 0.6077], ["F", "18f", 0.1058, 0.2163, 0.2519]]}}, "values": {"volume_Å3_per_atom": 11.28, "density_g_per_cm3": 2.08, "formation_energy_eV_per_atom": -3.113, "band_gap_eV": 7.64, "least_direct_gap_eV": 7.64, "magnetic_order": "none"}, "measured": ["Measured at an unlisted temperature: a = 13.290 Å and c = 8.910 Å (Burns and Gordon, Acta Crystallographica 20, 135, 1966; COD 2310361). The relaxed volume is 4.3% larger. In the measured cell, the relaxed fractional coordinates put every atom within 0.03 Å of its measured place."], "notes_on_the_results": {"notes": ["Relaxed Li₂BeF₄: space group R-3, 42 atoms in the primitive cell, 11.28 Å³ per atom, 2.08 g/cm³", "Neighbours: Li1 and Li2 have 4 F at 1.88 to 1.92 Å [LiF₄ tetrahedron, angles 105 to 117°]. Be has 4 F (2 at 1.57 and 2 at 1.58 Å) [BeF₄ tetrahedron]. F1, F2, F3 and F4 have 1 Be at 1.57 to 1.58 Å and 2 Li at 1.88 to 1.92 Å. The shortest Li–Be distance is 2.99 Å and Li–Li 3.01 Å.", "Formation energy: −3.113 eV per atom, from bcc Li (space group Im-3m), hcp Be (space group P6_3/mmc) and F₂ molecules.", "Magnetism: no moments survive from a start with parallel spins.", "Band gap (PBE): 7.64 eV, direct, at Γ. The valence bands are as high at a point near k = (0.07, 0, 0.27), to within 0.01 eV. Here k is in the reciprocal axes of the conventional cell."]}, "run_times": {"this_calculation": ["The learned potential PET-MAD, first guess at the structure, which DFT may not use (42 atoms): 11 s on 4 vCPUs (AMD EPYC).", "VASP, PBE single point, 2 runs (42 atoms): 1.8 min (54 k-points) and 2.7 min (3×3×3 k-mesh, spin-polarised, light settings) on 32 vCPUs.", "The learned potential PET-OMat, finite-difference Hessian to precondition DFT's relaxation (42 atoms): 13 s on 4 vCPUs (AMD EPYC).", "VASP, PBE relaxation (42 atoms, 3×3×3 k-mesh, 3 steps): 2.2 min on 32 vCPUs (Intel Xeon).", "VASP, PBE single point with band energies (42 atoms, 3×3×3 k-mesh, bands at 70 k-points): 5.4 min on 32 vCPUs (AMD EPYC).", "Together these used 6.5 vCPU-hours."]}}